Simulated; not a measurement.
{"formula": "ZrMn4P2", "space_group": "P4_2/mnm", "property": "relaxed structure and formation energy", "method": {"name": "r²SCAN", "program": "dft", "known_error": "On magnetic metals in our tests, it missed measured formation enthalpies by 0.08 eV per atom and volumes by 2% on average. Its competing phases and elements may have used any of our builds. Put on one zero, their energies agreed within 0.13 meV per atom in nine of ten, but about one magnetic run in fifty ended in another state."}, "notes": ["A learned potential took the relaxation's first steps, and DFT finished it. No distortion of lower symmetry was looked for, except any that an order of spins or orbitals brings, so the crystal may be unstable against one.", "The hull is built from a list of measured and predicted phases of these elements, in the same method. Most of those were relaxed by a learned potential and then loosely by DFT, which in a few left the potential's cell as it was.", "In our tests the cohesive energies of 22 transition metals missed by 0.4 eV per atom on average, and a compound carries its elements' errors in proportion.", "The states at the Fermi level are averaged over about 0.1 eV.", "Our list of phases has no other structure of this formula, so none was compared.", "r²SCAN can give a metal moments that are too large, or that the real one lacks, and can choose the wrong order."], "values": {"formation_energy_eV_per_atom": -0.689, "energy_above_hull_meV_per_atom": 39, "cohesive_energy_eV_per_atom": 4.31, "band_gap_eV": 0.0, "states_at_fermi_level_per_eV_per_atom": 0.67, "unenhanced_sommerfeld_coefficient_mJ_per_K2_per_mol_of_atoms": 1.57, "density_g_per_cm3": 6.71, "volume_Å3_per_atom": 13.19, "magnetic_order": "antiferromagnetic", "kind_of_order_is_decided_in_this_method": true, "net_moment_μB_per_formula_unit": 0.0, "dimensions_of_bonding": 3, "is_polar": false, "nearest_neighbours_Å": {"Mn–P": 2.31, "Zr–P": 2.8}, "neighbours": {"Zr": "6 P (4 at 2.80 and 2 at 2.88 Å), 12 Mn (4 at 3.08 and 8 at 3.12 Å) and 2 Zr at 3.75 Å [ZrP₆ octahedron, angles 84 to 96°]", "Mn": "3 P (1 at 2.31 and 2 at 2.37 Å), 6 Mn (1 at 2.52, 1 at 2.53 and 4 at 2.59 Å) and 3 Zr (1 at 3.08 and 2 at 3.12 Å)", "P": "6 Mn (2 at 2.31 and 4 at 2.37 Å) and 3 Zr (2 at 2.80 and 1 at 2.88 Å)"}, "lowest_mixture_of_other_formulas": [{"formula": "ZrMn5P3", "space_group": "P2_1/m", "share_of_atoms": 0.643, "formation_energy_eV_per_atom": -0.767, "structure_is_by_analogy": true}, {"formula": "ZrMnP", "space_group": "Pnma", "share_of_atoms": 0.214, "formation_energy_eV_per_atom": -1.096, "structure_is_from": "the Materials Project"}, {"formula": "Mn", "share_of_atoms": 0.143}], "energy_above_that_mixture_meV_per_atom": 39}, "structure": {"cell": {"a": 7.019, "c": 3.748}, "sites": [["Zr", "2a", 0, 0, 0], ["Mn", "8i", 0.1564, 0.5899, 0], ["P", "4f", 0.2898, 0.2898, 0]], "relaxed_in": "r²SCAN", "before_relaxation": {"source": "a calculated one, made by putting other elements into a structure from the Materials Project or the Crystallography Open Database and relaxing it with the learned potential PET-OMat", "space_group": "P4_2/mnm", "cell": {"a": 6.884, "c": 3.665}, "sites": [["Zr", "2a", 0, 0, 0], ["Mn", "8i", 0.155, 0.5845, 0], ["P", "4f", 0.2838, 0.2838, 0]]}}, "notes_on_the_results": {"notes": ["Through its 6 P, Zr shares edges with 2 Zr and 12 Mn, and corners with 8 Zr (Zr–P–Zr 138°) and 12 Mn. Through its 3 P, Mn shares edges with 3 Zr and 1 Mn, and corners with 3 Zr and 13 Mn (Mn–P–Mn 67 to 144°).", "The formation energy is relative to ω-Zr (lower in r²SCAN than its usual form), antiferromagnetic δ-Mn (lower in r²SCAN than its usual form) and black P (measured enthalpies usually start from red P or else from white P, which lies higher)."]}, "run_times": {"relaxation_and_ground_state": ["The learned potential PET-OMat, first guess at the structure, which DFT may not use (14 atoms): 7 s on 4 vCPUs (Intel Xeon).", "r²SCAN single point, 7 runs (14 atoms): from 12 s (224 k-points, light settings) to 31 s (320 k-points, spin-polarised, light settings) on 4 vCPUs (AMD EPYC), summing to 2.2 min.", "r²SCAN single point, 53 runs (spin-polarised): from 7 s (14 atoms, 275 k-points, light settings) to 43 s (14 atoms, 512 k-points) on 16 vCPUs (AMD EPYC), summing to 16 min.", "r²SCAN relaxation, 14 runs (spin-polarised): from 11 s (14 atoms, 192 k-points, 4 steps) to 64 s (14 atoms, 192 k-points, 7 steps) on 16 vCPUs (AMD EPYC), summing to 6.7 min.", "r²SCAN single point (14 atoms, 224 k-points, spin-polarised, light settings): 56 s on 4 vCPUs (AMD EPYC).", "r²SCAN single point (14 atoms, 275 k-points, spin-polarised, light settings): 18 s on 16 vCPUs (AMD EPYC).", "r²SCAN single point with band energies (14 atoms, 512 k-points, bands at 214 k-points, spin-polarised): 31 s on 16 vCPUs (AMD EPYC).", "Together these used 6.4 vCPU-hours."]}}